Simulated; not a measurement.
{"formula": "C12H11Br2NO4", "space_group": "P-1", "property": "refractive index and optical absorption", "method": {"name": "r²SCAN+rVV10 by independent particles, moved to HSE06's gap, without excitons, local fields, phonons or spin–orbit coupling", "program": "dft", "known_error": "In our tests on three crystals of molecules or rare-gas atoms the refractive index was 6 to 9% too high, partly because their relaxed cells are denser than the measured ones."}, "notes": ["Local fields, which are strong in a molecule or a molecular ion, would lower the index most along its bonds, and can halve the birefringence, though they hardly changed a carbonate's.", "The onsets rest on HSE06's gap, which is too narrow in such crystals, and leave out excitons, which lower a real edge and so take back much of that error, or reverse it. In our two tests, that gap lay 0.3 and 0.4 eV above the measured edge of absorption.", "Coordinates of k are in the reciprocal axes of the conventional cell.", "The remaining notes are on the crystal's structure and ground state.", "In a crystal of molecules, the gap in r²SCAN+rVV10 was typically 35 to 45% narrower than by G₀W₀ in our tests."], "values": {"refractive_index_at_long_wavelengths": 1.74, "electronic_permittivity": 3.03, "refractive_index_at_589_nm": 1.78, "refractive_index_at_589_nm_by_polarisation": {"nearly perpendicular to the bc plane": 1.61, "at 6° from c": 1.79, "nearly perpendicular to the ac plane": 1.92}, "birefringence_at_long_wavelengths": 0.279, "birefringence_at_589_nm": 0.312, "abbe_number": 26, "onset_of_direct_absorption_at_1_per_μm_eV": 4.34, "onset_above_band_gap_eV": 0.08, "onset_of_direct_absorption_at_10_per_μm_eV": 4.41, "direct_absorption_at_589_nm_per_μm": 0, "efficiency_of_an_ideal_solar_cell_0.5_μm_thick_by_direct_absorption_percent": 0.0}, "structure": {"cell": {"a": 7.294, "b": 8.749, "c": 10.775, "alpha": 79.33, "beta": 76.13, "gamma": 82.75}, "sites": [["C", "2i", 0.021, 0.355, 0.167], ["C", "2i", 0.1783, 0.5822, 0.8358], ["C", "2i", 0.1907, 0.1665, 0.6574], ["C", "2i", 0.1991, 0.1141, 0.7855], ["C", "2i", 0.2165, 0.0657, 0.5682], ["C", "2i", 0.235, 0.9542, 0.8264], ["C", "2i", 0.2432, 0.8957, 0.9643], ["C", "2i", 0.2545, 0.9081, 0.6102], ["C", "2i", 0.2642, 0.849, 0.7382], ["C", "2i", 0.2958, 0.958, 0.1546], ["C", "2i", 0.4138, 0.522, 0.2429], ["C", "2i", 0.4859, 0.3539, 0.2547], ["H", "2i", 0.0352, 0.3016, 0.2645], ["H", "2i", 0.0674, 0.267, 0.1036], ["H", "2i", 0.1111, 0.4505, 0.1306], ["H", "2i", 0.1662, 0.9104, 0.2137], ["H", "2i", 0.1781, 0.196, 0.8528], ["H", "2i", 0.2134, 0.1098, 0.468], ["H", "2i", 0.2667, 0.5283, 0.2963], ["H", "2i", 0.3229, 0.0613, 0.1876], ["H", "2i", 0.4142, 0.8689, 0.1566], ["H", "2i", 0.4199, 0.5724, 0.1416], ["H", "2i", 0.4998, 0.5898, 0.2787], ["O", "2i", 0.2217, 0.7627, 0.0184], ["O", "2i", 0.2223, 0.4511, 0.8852], ["O", "2i", 0.2766, 0.0085, 0.0226], ["O", "2i", 0.3804, 0.249, 0.292], ["N", "2i", 0.3177, 0.6869, 0.7732], ["Br", "2i", 0.1456, 0.3821, 0.5982], ["Br", "2i", 0.297, 0.7718, 0.487]], "relaxed_in": "r²SCAN+rVV10", "starting_structure": "a measured one from the Crystallography Open Database"}, "ground_state": {"method": "r²SCAN+rVV10", "program": "dft", "energy_above_hull_meV_per_atom": 272, "magnetic_order": "none"}, "notes_on_the_results": {"notes": ["Every transition is moved up by 0.93 eV, which makes the least direct gap 4.33 eV, as in HSE06. The band gap in HSE06 is 4.26 eV, and without phonons nothing is absorbed between the two.", "The transition across r²SCAN+rVV10's least direct gap, at the zone-boundary point k = (0, 0.5, 0), is forbidden or nearly so: its Kane energy 2|p|²/m is under 0.01 eV. The first transition at that point whose mean Kane energy is 1 eV or more lies 0.89 eV higher. But absorption is strong just above that gap, so the transition across the least direct gap doesn't describe the edge.", "Some polarisation reaches 1 per μm at 4.33 eV, and at 4.95 eV all of them do, a spread of 0.62 eV. The first polarisation lies at 32° from b and the last at 17° from a, 68° apart.", "Up to 11 eV, the mean ε₂, smoothed by 0.1 eV, has 5 peaks, of which the lowest in energy and the most prominent are 1.1 at 4.5 eV, 2.3 at 5.2 eV, 4.2 at 5.9 eV and 2.7 at 10.1 eV.", "The remaining notes are on the crystal's structure and ground state.", "Its volume ends 6% smaller than in the measured structure from which it began. The calculation leaves out thermal and zero-point expansion."]}, "run_times": {"this_property": ["HSE06 single point with band energies (60 atoms, 12 k-points, bands at 6 k-points): 52 s on 32 vCPUs (Intel Xeon).", "r²SCAN+rVV10 single point with independent-particle optics (60 atoms, 32 k-points, 255 bands, k·p interpolation between the k-points): 34 s on 16 vCPUs (AMD EPYC).", "r²SCAN+rVV10 single point with independent-particle optics (60 atoms, 32 k-points, 1 k-point for the optics, 86 empty bands): 38 s on 16 vCPUs (AMD EPYC).", "Together these used 47 vCPU-minutes."]}}